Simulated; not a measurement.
{"formula": "NpPd2Si2", "space_group": "I4/mmm", "property": "surface energy and work function", "of": {"face": "(1 0 1)", "termination": "half a plane of Np, with Pd at 0.96 Å beneath it as cut"}, "method": {"name": "r²SCAN on a slab", "program": "dft", "known_error": "In our r²SCAN tests on four faces of Fe and Ni, work functions were 0.25 to 1.0 eV too low, and Fe's mean surface energy matched measurement; other magnets' are untested."}, "notes": ["The slab was started in the crystal's magnetic order, and no other was tried at the face.", "Its f electrons can settle in other orbitals than the crystal's, which isn't checked directly. In our tests that moved a metal's surface energy by about 0.1 J/m², and made an oxide's far too high.", "The surface stress is rough: in our test on one face of a metal, it went from 0.8 to 1.9 N/m with the mesh and the thickness.", "The moments are sizes, for each element's outermost atoms, however deep those lie. Each is within a sphere whose radius is about 0.4 of its atom's shortest bond, so a change in that bond at the face changes the value by that alone.", "The cut leaves half of one plane on each side, and a face that ends in a whole plane can have very different values.", "The cut breaks 17.6 Np–Pd (3.24 to 3.28 Å), 17.6 Np–Si (3.15 to 3.18 Å), 8.8 Pd–Pd (2.95 Å) and 8.8 Pd–Si (2.48 Å) bonds per nm², for the two new faces together.", "The slab is bare and stoichiometric. A learned potential (PET-OMat) chose its cut and starting positions, from which r²SCAN relaxed it. A reconstruction may have been missed, and no other thickness was tried.", "The values leave out spin–orbit coupling.", "The remaining notes are on the crystal's structure and ground state.", "A partly filled 5f shell has several states in r²SCAN, and a calculation can end in one that is up to 0.1 eV per atom above the lowest, with another gap and another ranking of the magnetic orders. In our tests, r²SCAN's volumes for metals with moments on uranium, plutonium or americium ran from 6% too small to 15% too large.", "The ground state's moments on neptunium are the spins alone, without the orbital moments that spin–orbit coupling brings. The real moments on neptunium, and their order, may be quite different, and in many such metals they vanish.", "DFT can miss strong correlation in the 5f bands of neptunium, so the real states at the Fermi level may be quite different.", "r²SCAN can give a metal moments that are too large, or that the real one lacks, and can choose the wrong order."], "caution": "Some of these results are doubtful; see the notes after them.", "structure": {"cell": {"a": 4.161, "c": 10.06}, "sites": [["Np", "2a", 0, 0, 0], ["Pd", "4d", 0, 0.5, 0.25], ["Si", "4e", 0, 0, 0.3836]], "relaxed_in": "r²SCAN", "starting_structure": "a calculated one from the Materials Project", "slab": {"atoms": 40, "thickness_A": 15.3, "surface_cell": {"a": 4.16, "b": 10.94, "gamma": 90.0}}}, "values": {"surface_energy_J_per_m2": 1.62, "work_function_eV": 3.24, "tensile_surface_stress_averaged_over_directions_N_per_m": 0.8, "outer_atoms_move_out_from_slab_middle_A": {"Np": -0.28}, "moment_within_spheres_of_topmost_atoms_μB": {"Np": 3.86}, "their_moment_within_spheres_in_the_crystal_μB": {"Np": 3.72}}, "ground_state": {"method": "r²SCAN", "program": "dft", "energy_above_hull_meV_per_atom": 0, "magnetic_order": "antiferromagnetic"}, "notes_on_the_results": {"notes": ["The final run leaves forces of up to 0.21 eV/Å, so the slab isn't fully relaxed.", "The final run lies 0.04 J/m² below the end of the relaxation, so it may be in another state of its spins or orbitals, in which the atoms weren't relaxed.", "Another cut of this face gives 1.61 J/m², as the mean of its two sides.", "The remaining notes are on the crystal's structure and ground state.", "Learned potentials relaxed some other structures of this formula and put them higher, and DFT didn't calculate them, so one may still be lower.", "In its magnetic order, a distortion strains the crystal by up to 0.7%, which is averaged out in the structure that is given."]}, "run_times": {"this_property": ["The learned potential PET-OMat, first guess at the structure, which DFT may not use (10 atoms): 9 s on 4 vCPUs (Intel Xeon).", "The learned potential PET-OMat, screening and relaxations of candidate slabs, 4 runs (at most 96 atoms): from 48 s (1 face) to 1.9 min (12 faces) on 16 vCPUs, summing to 4.7 min.", "r²SCAN relaxation in a fixed cell, 3 runs (spin-polarised, cell with vacuum): from 25 min (20 atoms, 45 k-points, 5 steps) to 46 min (40 atoms, 36 k-points, 4 steps) on 16 vCPUs (Intel Xeon), summing to 1.7 h.", "r²SCAN relaxation in a fixed cell, 3 runs (spin-polarised, cell with vacuum): from 26 min (30 atoms, 45 k-points, 4 steps) to 3.9 h (60 atoms, 25 k-points, 5 steps) on 32 vCPUs (AMD EPYC), summing to 7.3 h.", "r²SCAN single point, with its SCF unconverged, 5 runs (spin-polarised): from 19 min (10 atoms, 1,183 k-points) to 33 min (30 atoms, 91 k-points, cell with vacuum) on 16 vCPUs (Intel Xeon), summing to 2.2 h.", "r²SCAN single point, with its SCF unconverged, 4 runs (60 atoms, spin-polarised, cell with vacuum): from 74 min to 2.0 h (both of those: 52 k-points) on 32 vCPUs, summing to 7.0 h.", "r²SCAN single point, 7 runs (spin-polarised): from 10 min (10 atoms, 1,521 k-points) to 30 min (20 atoms, 585 k-points) on 32 vCPUs (AMD EPYC), summing to 2.2 h.", "r²SCAN single point (10 atoms, 1,183 k-points, spin-polarised): 6.3 min on 16 vCPUs (AMD EPYC).", "r²SCAN relaxation in a fixed cell, with its SCF unconverged, 3 runs (spin-polarised, cell with vacuum): from 12 min (30 atoms, 45 k-points) to 1.7 h (60 atoms, 27 k-points) on 16 vCPUs, summing to 2.8 h.", "r²SCAN single point, out of memory, 2 runs (60 atoms, spin-polarised, cell with vacuum): 3 s (49 k-points) and 4 s (52 k-points) on 32 vCPUs (Intel Xeon).", "Together these used 639 vCPU-hours.", "These runs were for 6 cuts of its faces together."]}}